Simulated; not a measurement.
{"formula": "Ba2Rh5Sb4", "space_group": "Fmmm", "property": "optical response and colour of a metal", "method": {"name": "r²SCAN", "program": "dft", "known_error": "In our tests on 21 metals, its reflectance near 633 nm missed the measured one by 4 percentage points in the median, but by 19 to 28 in copper, TiN and AuAl₂, and in an earlier test by 38 in VN."}, "notes": ["The spectrum is that of independent particles, without local fields or spin–orbit coupling. The free electrons' damping isn't calculated, but taken as 0.1 eV. The transitions between bands are smeared by 0.1 eV, and their lifetimes, which would smooth peaks and dips, are left out.", "A reflectance is a flat surface's at normal incidence, and the colour is that of its mirror reflection in daylight. They and ε are means over polarisations. The film is free-standing and has that mean ε, and the sunlight is AM1.5G. The sphere is far smaller than the wavelength, and a value for a range is a mean over photon energy.", "The lowest plasmon is taken as the first energy at which ε₁ rises through zero with an ε₂ under 2, or under 5 if that zero is sharp. The strongest peak of energy loss can lie far higher. Over 8 eV ε₁ often grazes zero, so the plasmon can be many eV wide, and another zero could have counted. Its energy hasn't been tested against measurement."], "structure": {"cell": {"a": 6.01, "b": 11.033, "c": 15.411}, "sites": [["Ba", "8i", 0, 0, 0.3668], ["Rh", "4a", 0, 0, 0], ["Rh", "8e", 0.25, 0.25, 0], ["Rh", "8f", 0.25, 0.25, 0.25], ["Sb", "16m", 0, 0.1637, 0.1259]], "relaxed_in": "r²SCAN", "starting_structure": "a calculated one from the Alexandria database"}, "values": {"unscreened_plasma_energy_of_free_electrons_eV": 2.95, "least_unscreened_plasma_energy_over_polarisations_eV": 2.14, "polarisation_of_plasmon_and_onset": "along c", "lowest_plasmon_eV": 11.54, "interband_onset_eV": null, "reflectance_percent": {"450 nm": 43, "550 nm": 46, "633 nm": 48, "650 nm": 48}, "permittivity_at_633_nm": {"ε1": 1.2, "ε2": 14}, "interband_ε2": {"0.5 eV": 73, "0.75 eV": 38, "1 eV": 20, "1.25 eV": 12, "1.5 eV": 12, "2 eV": 14, "3 eV": 8.6, "5 eV": 6.9}, "colour_CIELAB": {"L*": 74, "a*": 1, "b*": 4, "C*": 4}, "sunlight_absorbed_by_an_opaque_piece_percent": 50, "daylight_through_a_10_nm_film_percent": 34, "width_of_hyperbolic_range_eV": 0.0, "absorption_of_a_small_sphere_in_water_um2_per_um3": {"400 to 700 nm": 20, "700 to 1350 nm": 7.4}, "mean_interband_ε2_from_800_to_2500_nm": 26}, "ground_state": {"method": "r²SCAN", "program": "dft", "energy_above_hull_meV_per_atom": 92, "magnetic_order": "none"}, "notes_on_the_results": {"notes": ["The free electrons' plasma energy is 2.95 eV (2.3 along a, 2.1 along b and 4.0 along c). The plasmon is given for light polarised along c, where the crystal conducts best. That polarisation's ε₁ first rises through zero at 4.52 eV, but with an ε₂ of 5.8 that is too damped to count as a plasmon. The lowest zero that is sharp, or has little loss, is the plasmon at 11.54 eV.", "Up to 8 eV, the mean ε₂ of the transitions between bands has a local peak of 15 at 1.8 eV. For light polarised along c, the ε₂ of the transitions between bands is already over 1 at 0.3 eV, the lowest energy that is looked at, so no onset is given. A clear window, in which it stays under 1 just above the plasmon, is looked for only where the plasmon lies under 5 eV.", "At 633 nm, by axis, ε is 7.8 + 13i along a, 0.30 + 14i along b and −4.6 + 16i along c. Depending on the polarisation, it reflects 40% along a, 47% along b and 56% along c, a contrast of 16 points.", "The absorption of a small sphere of it in water has no strong, clear peak between 0.5 and 5 eV, but rises to 50 μm² per μm³ by 5 eV. The sphere's plasmon needs ε₁ near −3.5 and a small ε₂.", "From 1.06 eV to 4.51 eV, ε₁ is negative for one polarisation and positive for another, and that is the widest of several such stretches. But to count as hyperbolic it has to be larger in size than ε₂ in both, and no such range is 0.05 eV wide. Within that stretch it comes nearest at 1.52 eV, where ε is 7.3 + 9.1i along a, 9.1 + 13i along b and −11 + 13i along c."]}, "run_times": {"this_property": ["r²SCAN single point with independent-particle optics (11 atoms, 240 k-points, 120-point k-mesh for the optics, 192 bands, k·p interpolation between the k-points): 1.9 min on 4 vCPUs (AMD EPYC)."]}}